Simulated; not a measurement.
{"material": "amorphous C₆₁B₃₉ at 3.122 g/cm³", "nominal_atomic_percent": {"B": 39.0, "C": 61.0}, "how_its_cells_were_made": "Learned potentials (NEPs) cooled 6 melts of about 100 atoms (starting temperature 4600 to 5000 K) at 10 to 44 K/ps, at the stated density. Of several coolings of each, the amorphous one of lowest energy was annealed by the learned potential PET-MAD. The amorphous ones were 6 from NEP89. VASP, in r²SCAN+rVV10 without spin, then relaxed each glass's atoms at 0 K. Springs hindered gas molecules from forming while it was hot. The density is an input. So fast a quench leaves far more dangling bonds than a real film has, and the composition may really crystallise or unmix.", "cell": "Number 2 of 6. One cell's values scatter about the glass's.", "atoms_in_the_cell": {"B": 40, "C": 62}, "structure": {"method": "A learned potential's quench, last relaxed in r²SCAN+rVV10 by our DFT code.", "cubic_cell_side_angstrom": 8.555, "positions_angstrom": {"B": [[2.25, 7.87, 2.0], [0.14, 1.25, 1.59], [7.18, 6.07, 4.76], [3.93, 2.17, 3.57], [6.5, 4.31, 1.61], [6.76, 1.36, 5.9], [6.74, 1.04, 4.17], [4.25, 4.41, 6.48], [0.26, 0.74, 8.23], [5.31, 4.79, 3.54], [2.44, 2.25, 0.51], [3.9, 4.38, 4.67], [0.14, 3.76, 6.2], [1.8, 2.56, 4.81], [7.12, 5.99, 8.5], [4.24, 3.49, 8.05], [6.17, 6.67, 1.85], [6.45, 0.63, 8.31], [1.82, 5.95, 5.99], [6.09, 7.75, 4.24], [1.56, 4.4, 6.98], [2.82, 4.76, 5.94], [3.05, 8.37, 0.58], [2.34, 4.08, 3.01], [0.11, 5.45, 1.8], [8.25, 1.52, 5.07], [3.82, 8.25, 2.96], [0.73, 2.24, 0.24], [0.54, 7.45, 0.15], [2.07, 7.7, 6.41], [4.4, 1.14, 7.64], [1.69, 1.76, 7.59], [2.98, 6.45, 2.39], [3.18, 6.06, 7.12], [0.07, 5.48, 6.74], [5.54, 3.99, 5.22], [1.8, 8.48, 7.83], [6.52, 7.39, 5.91], [1.55, 1.07, 2.74], [0.26, 3.98, 3.3]], "C": [[4.38, 0.2, 1.63], [5.17, 2.47, 2.68], [7.8, 3.85, 7.32], [2.22, 5.57, 3.36], [3.05, 3.27, 4.04], [2.73, 5.93, 0.06], [3.41, 8.04, 5.78], [3.84, 6.84, 4.94], [0.44, 7.84, 5.89], [5.67, 5.98, 8.0], [0.03, 6.49, 4.09], [1.22, 3.53, 2.15], [1.49, 2.17, 1.72], [6.37, 3.49, 7.26], [0.08, 7.94, 3.69], [2.93, 1.04, 8.22], [4.44, 1.92, 6.23], [6.96, 8.12, 1.92], [1.9, 1.09, 4.24], [3.5, 2.89, 6.61], [4.58, 7.87, 0.54], [6.66, 4.63, 4.43], [8.2, 6.7, 7.72], [5.83, 2.63, 6.05], [0.68, 5.56, 3.22], [5.37, 6.23, 3.1], [7.19, 3.09, 0.95], [2.03, 7.18, 0.5], [7.32, 1.92, 1.89], [5.06, 1.48, 1.51], [8.39, 3.51, 0.17], [0.11, 3.05, 4.81], [2.87, 5.75, 4.69], [0.78, 8.3, 2.44], [0.66, 0.29, 4.8], [0.45, 6.44, 5.46], [5.24, 8.35, 7.89], [5.72, 0.32, 5.24], [0.82, 4.4, 0.93], [4.99, 6.48, 0.75], [4.64, 7.19, 3.78], [4.24, 0.68, 5.34], [5.07, 3.9, 2.23], [3.77, 5.76, 1.17], [7.59, 0.67, 7.26], [5.34, 4.62, 7.49], [3.95, 4.34, 1.41], [6.66, 2.28, 3.22], [7.45, 3.52, 3.82], [3.41, 0.81, 3.99], [8.39, 8.13, 1.32], [6.46, 0.85, 1.31], [7.82, 7.86, 6.71], [6.24, 2.77, 8.5], [5.03, 2.17, 0.16], [1.98, 4.62, 8.54], [5.45, 7.13, 7.01], [2.03, 2.78, 6.41], [4.19, 6.91, 6.37], [7.22, 8.29, 3.38], [3.06, 3.66, 0.48], [7.22, 5.59, 1.43]]}}, "density": {"method": "It's an input.", "g_per_cm3": 3.12}, "pressure": {"method": "The static pressure at that density, in r²SCAN+rVV10 by our DFT code.", "known_error": "It was within 1.5 GPa of VASP's in 19 films. It depends on the quench, and isn't a prediction of a deposited film's stress.", "caution": "Some of these results are doubtful; see the notes after them.", "gpa": 32.8, "notes_on_the_results": {"caution": ["At this density the quenched network is strongly compressed, so the values below aren't those of a film that is free of stress."]}}, "thermal_conductivity": {"method": "Calculated by the harmonic theory of Allen and Feldman, in r²SCAN+rVV10 without spin, by our plane-wave PAW DFT code. That relaxed the cell's atoms again at its volume, to 0.003 eV/Å, and found its force constants by perturbation theory, at 500 eV and the k-point (¼, ¼, ¼). They were interpolated to 4×4×4 wavevectors, with the long-ranged forces of the Born charges. A mode's diffusivity sums its couplings to the others by the heat flux, and we gave that sum's delta function a Gaussian's standard deviation of 2.7 meV, which is four spacings of the lower half of the modes. The modes have Bose–Einstein statistics, and the structure is frozen at every temperature. Anharmonicity, the long free paths of sound waves, any electrons' heat and a film's interfaces are left out.", "known_error": "It failed its check, and can read far too low. For 17 films of silicon nitride, silicon and carbon at room temperature, it gave a median 0.7 of the measured value, and 0.4 to 1.0 for eight in ten. It told them apart no better than one constant does. Hydrogenated silicon came out at a third of the measured value, and a bulk diamond-like carbon at under a tenth. Three carbon films read 0.8 to 1.5 at room temperature, and 0.4 to 0.9 at 100 K.", "cautions": ["Some of these results are doubtful; see the notes after them."], "at_300_k_w_per_m_k": 2.08, "along_x_y_and_z_at_300_k_w_per_m_k": [2.14, 2.14, 1.96], "by_temperature_w_per_m_k": {"100 K": 0.457, "150 K": 0.896, "200 K": 1.34, "250 K": 1.74, "300 K": 2.08, "400 K": 2.58, "500 K": 2.9, "600 K": 3.11}, "notes_on_the_results": {"cautions": ["In this cell, halving or doubling the Gaussian changes the value at 300 K by 12%.", "In this cell, halving or doubling the Gaussian changes the value at 100 K by 39%."]}}, "dielectric_response": {"method": "Perturbation theory in r²SCAN+rVV10 by our DFT code, on a shifted 2×2×2 mesh, with the ions' part from the harmonic modes at Γ. One soft mode can dominate that part in a cell.", "known_error": "These weren't checked against measurements, and defect levels in a quenched cell's gap can inflate them. In 16 cells the electronic constant was a median 7% above that of a method in VASP, and the static one 11%.", "electronic_dielectric_constant": 14.2, "static_dielectric_constant": 17.8, "mean_born_charges_e": {"B": 0.81, "C": -0.52}}, "run_times": ["r²SCAN+rVV10 relaxation, perturbation theory with a field and Allen–Feldman sums in our DFT code (102 atoms): 379 s on 16 vCPUs (AMD EPYC)."]}